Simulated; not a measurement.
{"formula": "Ba2CoWO6", "space_group": "Fm-3m", "property": "the electronic and static permittivities, Born charges and optical vibrations at Γ", "method": {"name": "the dielectric response, starting from the crystal as relaxed in PBE", "program": "our DFT code", "as_run": ["Our DFT code calculated the response to a field and the vibrations at Γ by perturbation theory in PBE, for the relaxed crystal, in its magnetic order and averaged over that order's domains."], "in_general": "Perturbation theory gives the electronic permittivity and, except in most magnets, the Born charges. Where it can't take the ground state's functional, another stands in. Harmonic vibrations give the ions' part. Against measurements, r²SCAN's electronic permittivity was typically 5% off (HSE06's 2%), at worst 31% high or 66% low, and the top frequency 3%. Across 120 crystals, r²SCAN's static permittivity was typically 4% off below 20, and 21% above. Our DFT code gives the electrons' response and force constants. A repeat uses VASP. Our own scripts take slopes where runs give only forces or Berry phases, impose symmetry and sum rules, find the modes, and apply Gonze and Lee's formulas.", "caveats": ["In our tests r²SCAN's ε∞ was 7% above measurement in GaAs, but 29% in Cu₂O, whose band edge has d states.", "The ground state's runs didn't search the filling of the open d or f shell, so a state of lower energy, perhaps with a gap, may have been missed."]}, "notes": ["Our DFT code calculated the response to a field and the vibrations at Γ by perturbation theory in PBE, for the relaxed crystal, in its magnetic order and averaged over that order's domains."], "caution": "Some of these results are doubtful; see the notes after them.", "values": {"electronic_permittivity": null, "static_permittivity": null, "refractive_index": null, "birefringence": null, "lowest_optical_vibration_at_Γ_in_cm⁻¹": null, "highest_vibration_at_Γ_without_the_longitudinal_shift_in_cm⁻¹": null, "highest_vibration_at_Γ_with_the_longitudinal_shift_in_cm⁻¹": null}, "structure": {"cell": {"a": 8.154}, "sites": [["Ba", "8c", 0.25, 0.25, 0.25], ["Co", "4a", 0, 0, 0], ["W", "4b", 0.5, 0.5, 0.5], ["O", "24e", 0.2614, 0, 0]], "relaxed_in": "PBE", "starting_structure": "a measured one from the Crystallography Open Database"}, "notes_on_the_results": {"notes": ["This tool's values are printed only as calculated, and are too unsure to count as results. In PBE the gap is only 0.10 eV, which is under the limit that we set for relying on the response to a field.", "Electronic permittivity ε∞, with the ions held: 7.73. Well below the gap and above the vibrations, the mean gives a refractive index of 2.780. In PBE, whose gaps are usually too narrow, the least direct gap is only 0.46 eV, so the index and the figures that follow from it may be too large. In our tests r²SCAN's ε∞ was 7% above measurement in GaAs, but 29% in Cu₂O, whose band edge has d states.", "Born charges in e, as means over directions: Ba +2.87, Co +2.66, W +7.98, O −2.73 (principal values −4.50, −1.85 and −1.85).", "Static permittivity, with the ions free and the cell held: 31.1. Of the 23.4 that the ions add to the mean, 8.40 comes from the vibration at 177 cm⁻¹ (kinetic energy 80% Co and 15% O), 7.30 from that at 292 cm⁻¹ (58% O and 39% W) and 6.04 from that at 121 cm⁻¹ (55% Ba, 24% W and 14% O). The polar vibrations' mean frequency, weighted by what each adds and taken over inverse squares, is 174 cm⁻¹.", "Optical vibrations at Γ, without the longitudinal shift, in cm⁻¹: 112 (×3), 121* (×3), 122 (×3), 177* (×3), 260 (×3), 292* (×3), 409 (×3), 505 (×2), 533* (×3), 747. Those marked * are infrared-active. The lowest one's kinetic energy is 100% Ba, and the highest one's 100% O. With the field that a long polar wave brings, the polar vibrations reach 620 cm⁻¹ at most, so the highest frequency is still the 747 of one that isn't polar."], "on_the_method": {"caveats": ["This tool's values are printed only as calculated, and are too unsure to count as results.", "In PBE, whose gaps are usually too narrow, the least direct gap is only 0.46 eV, so the index and the figures that follow from it may be too large."]}}, "run_times": {"this_calculation": ["Our DFT code, PBE DFPT Γ-point phonons, permittivity and Born charges with their ground state (20 atoms, 196 k-points, 256-point k-mesh for the field's response in a reduced basis, spin-polarised): 12 min on 32 vCPUs (Intel Xeon)."]}}